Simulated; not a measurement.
{"formula": "LaMg2Au4Al", "space_group": "R-3m", "property": "orbital make-up of the electronic states", "method": {"name": "r²SCAN, with Löwdin's projections of the states", "program": "our DFT code", "known_error": "In our tests on 61 crystals, our DFT code and VASP agreed within 0.05 eV on a centre and 1 point on a share nine times in ten, but another choice of orbitals often changes a share by 10 to 60% of itself, and typically moves a centre by 0.1 eV, or by 0.3 for an early metal's d and 0.7 for a metal's p."}, "notes": ["Our DFT code projects the states on free atoms' orbitals, made orthogonal by Löwdin's method, and our own script averages over energy, so counts and shares are approximate.", "A shell's centre is the mean energy of the middle 80% of its filled states, over all its element's atoms, and its marks are the means around their 10% and 90% points. Its count includes its share of the bonds, so a formally empty shell has one too.", "Energies are from the Fermi level, and states are counted down to −12 eV, or −17 for La 5d and Al 3p. A shell may have gaps between its marks, so its centre is a mean and needn't be a level. Weight in a distant band can pull a mark far out, and the centre too.", "Densities of states are of both spins, and are converged to about 5%, except beside narrow peaks and in dips. Those at the Fermi level are averaged over about 0.1 eV, so beside a steep edge they take in its tail.", "The d shell of La is wide enough to take in part of the neighbours' states, so its weight in the filled states and at the Fermi level can be too high.", "The f shell of La is empty in the free atom, so its count is mixed in from other states, and its weight in the filled states and at the Fermi level depends much on the projection.", "These states are calculated without spin–orbit coupling, which would split Au 5d."], "caution": "Some of these results are doubtful; see the notes after them.", "structure": {"cell": {"a": 4.513, "c": 27.474}, "sites": [["La", "3a", 0, 0, 0], ["Mg", "6c", 0, 0, 0.2371], ["Au", "6c", 0, 0, 0.1344], ["Au", "6c", 0, 0, 0.4006], ["Al", "3b", 0, 0, 0.5]], "relaxed_in": "r²SCAN", "starting_structure": "a calculated one from the Alexandria database"}, "values": {"filled_shells": {"La 5d": {"electrons_per_atom": 2.3, "centre_eV": -2.19, "lower_mark_eV": -5.6, "upper_mark_eV": -0.2}, "La 4f": {"electrons_per_atom": 0.2, "centre_eV": -2.27, "lower_mark_eV": -5.3, "upper_mark_eV": -0.2}, "Au 5d": {"electrons_per_atom": 9.7, "centre_eV": -5.17, "lower_mark_eV": -6.3, "upper_mark_eV": -4.0}, "Al 3p": {"electrons_per_atom": 2.8, "centre_eV": -4.16, "lower_mark_eV": -7.5, "upper_mark_eV": -0.5}}, "states_at_the_fermi_level_per_eV_per_atom": 0.39, "mean_states_per_eV_per_atom_in_ranges_from_the_fermi_level": {"−1.5 to 0 eV": 0.34, "−0.3 to 0 eV": 0.42, "0 to 0.3 eV": 0.42, "0 to 1.5 eV": 0.42}, "shares_at_the_fermi_level_percent": {"La 5d": 34, "Al 3p": 14, "Au 5d": 9, "La 4f": 3, "the rest": 40}, "states_at_the_fermi_level_per_eV_per_atom_of_its_element": {"La 5d": 1.07, "La 4f": 0.083, "Au 5d": 0.069, "Al 3p": 0.45}}, "ground_state": {"method": "r²SCAN", "program": "our DFT code", "energy_above_hull_meV_per_atom": 90, "magnetic_order": "none"}, "notes_on_the_results": {"notes": ["Within 1.5 eV of the Fermi level the density of states, per eV and atom and averaged over about 0.1 eV, is highest (0.49) at +1.45 eV. Within 1.5 eV of the Fermi level it is lowest (0.25) at −1.10 eV.", "The rest of the states lies in shells that aren't named, such as most elements' outer s, or in no orbital, as between the atoms. At the Fermi level it is so large that the named shells are a poor description. Most metals' empty p shells aren't projected on, so their neighbours' counts and shares take in part of that weight."]}, "run_times": {"this_property": ["Our DFT code, r²SCAN single point with density of states (8 atoms, 9×9×9 k-mesh, 17×17×17 k-mesh for the density of states): 47 s on 16 vCPUs (Intel Xeon)."]}}